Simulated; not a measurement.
{"formula": "Pb4TeBr6", "space_group": "Cm", "property": "orbital make-up of the electronic states", "method": {"name": "r²SCAN+rVV10, with Löwdin's projections of the states", "program": "our DFT code", "known_error": "In our tests on 61 crystals, our DFT code and VASP agreed within 0.05 eV on a centre and 1 point on a share nine times in ten, but another choice of orbitals often changes a share by 10 to 60% of itself, and typically moves a centre by 0.1 eV, or by 0.3 for an early metal's d and 0.7 for a metal's p."}, "notes": ["Our DFT code projects the states on free atoms' orbitals, made orthogonal by Löwdin's method, and our own script averages over energy, so counts and shares are approximate.", "A shell's centre is the mean energy of the middle 80% of its filled states, over all its element's atoms, and its marks are the means around their 10% and 90% points. Its count includes its share of the bonds, so a formally empty shell has one too.", "Energies are from the valence-band top, and states are counted down to −17 eV. A shell may have gaps between its marks, so its centre is a mean and needn't be a level. Weight in a distant band can pull a mark far out, and the centre too.", "The shares of the highest filled and the lowest empty state are means over any states that are degenerate with them. Those within 0.3 eV can differ, since a flatter band nearby can outweigh that state.", "The rest of the states lies in shells that aren't named, such as most elements' outer s, or in no orbital, as between the atoms.", "These states are calculated without spin–orbit coupling, which would split Br 4p, Pb 6p and Te 5p.", "The remaining notes are on the crystal's structure and ground state.", "Without spin–orbit coupling, the gap in r²SCAN+rVV10 of a compound of Pb, Bi or Po can be far wider than the real one, as it is in PbTe and Bi₂Te₃.", "With spin–orbit coupling a gap in r²SCAN+rVV10 is usually too narrow, so it needn't be nearer the real one than the gap without."], "caution": "The crystal's structure or ground state is in some doubt; see the notes after the results.", "values": {"filled_shells": {"Pb 6s": {"electrons_per_atom": 2.0, "centre_eV": -7.19, "lower_mark_eV": -8.6, "upper_mark_eV": -2.0}, "Pb 6p": {"electrons_per_atom": 1.5, "centre_eV": null, "lower_mark_eV": null, "upper_mark_eV": -0.8}, "Te 5s": {"electrons_per_atom": 1.8, "centre_eV": -9.71, "lower_mark_eV": -10.3, "upper_mark_eV": -6.6}, "Te 5p": {"electrons_per_atom": 4.4, "centre_eV": -0.9, "lower_mark_eV": -4.4, "upper_mark_eV": -0.2}, "Br 4p": {"electrons_per_atom": 5.4, "centre_eV": -2.43, "lower_mark_eV": -4.2, "upper_mark_eV": -1.2}}, "shares_within_0.3_eV_of_the_valence_band_top_percent": {"Te 5p": 55, "Br 4p": 21, "Pb 6p": 14, "Pb 6s": 8, "the rest": 1}, "shares_within_0.3_eV_of_the_conduction_band_bottom_percent": {"Pb 6p": 78, "Br 4p": 9, "Te 5p": 2, "Pb 6s": 1, "Te 5s": 1, "the rest": 11}, "shares_of_the_highest_filled_state_percent": {"Te 5p": 55, "Br 4p": 23, "Pb 6p": 11, "Pb 6s": 10, "the rest": 2}, "shares_of_the_lowest_empty_state_percent": {"Pb 6p": 79, "Br 4p": 6, "Te 5p": 2, "Te 5s": 1, "Pb 6s": 1, "the rest": 12}}, "structure": {"cell": {"a": 18.112, "b": 4.482, "c": 9.808, "beta": 120.52}, "sites": [["Pb", "2a", 0, 0, 0], ["Pb", "2a", 0.2235, 0, 0.4922], ["Pb", "2a", 0.4567, 0, 0.4367], ["Pb", "2a", 0.7103, 0, 0.9418], ["Te", "2a", 0.1994, 0, 0.143], ["Br", "2a", 0.0881, 0, 0.6142], ["Br", "2a", 0.3268, 0, 0.855], ["Br", "2a", 0.514, 0, 0.8124], ["Br", "2a", 0.575, 0, 0.2918], ["Br", "2a", 0.8439, 0, 0.5403], ["Br", "2a", 0.896, 0, 0.1992]], "relaxed_in": "r²SCAN+rVV10", "starting_structure": "a calculated one from the Alexandria database"}, "ground_state": {"method": "r²SCAN+rVV10", "program": "our DFT code", "energy_above_hull_meV_per_atom": 27, "magnetic_order": "none"}, "notes_on_the_results": {"notes": ["Part of Pb 6p lies far down, among the s bands, which pull its lower mark down to −12.9 eV, and can pull its centre too, which comes out at −3.72 eV, so neither is given as a value.", "The remaining notes are on the crystal's structure and ground state.", "The crystal's relaxation moved far from the starting structure."]}, "run_times": {"this_property": ["Our DFT code, r²SCAN+rVV10 single point with density of states (11 atoms, 6×6×6 k-mesh, 13×13×13 k-mesh for the density of states): 4.3 min on 16 vCPUs (Intel Xeon)."]}}